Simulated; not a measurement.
{"formula": "BaMo(AsO4)2", "space_group": "P-3", "property": "altermagnetism and spin splitting", "method": {"name": "r²SCAN+U (U = 2.7 eV on Mo)", "program": "dft", "known_error": "Its classing of a given order agreed with a second analysis for all 137 antiferromagnets in our tests, so it is as sure as the calculated order and structure."}, "notes": ["These values belong to the calculated collinear order, which may well not be the real one, and another order would have others.", "The remaining notes are on the crystal's structure and ground state.", "The gap in r²SCAN+U may be too narrow, but a U on Mo or W can also open a gap in a crystal that is really a metal.", "r²SCAN+U can choose the wrong magnetic order, or give one to a crystal that really has none."], "structure": {"cell": {"a": 5.048, "c": 7.921}, "sites": [["Ba", "1a", 0, 0, 0], ["Mo", "1b", 0, 0, 0.5], ["As", "2d", "1/3", "2/3", 0.2746], ["O", "2d", "1/3", "2/3", 0.0649], ["O", "6g", 0.034, 0.3289, 0.3407]], "relaxed_in": "r²SCAN+U (U = 2.7 eV on Mo)", "starting_structure": "a calculated one from the Alexandria database"}, "values": {"is_altermagnet": false, "largest_spin_moment_within_a_sphere_μB": 1.15}, "ground_state": {"method": "r²SCAN+U", "program": "dft", "energy_above_hull_meV_per_atom": 16, "magnetic_order": "antiferromagnetic"}, "notes_on_the_results": {"notes": ["In the calculated order, spins are opposed in 2/3 of the Mo–Mo pairs at 5.05 Å. The real crystal's pattern can be another.", "It isn't an altermagnet, since a translation takes one spin's atoms to the other's, which makes the two spins' bands the same at every k-point. None of the orders that were searched is one."]}}